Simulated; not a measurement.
{"material": "amorphous Si₀.₈Ge₀.₂O₂ on GaN", "family": "amorphous insulators on GaN and silicon carbide", "design": {"channel": "GaN", "host": "Si", "guest": "Ge", "share": 0.2, "nitrogen": 0}, "what": "one cell of amorphous Si₀.₈Ge₀.₂O₂", "formula": "Ge8O80Si32", "method": "Quenched from the melt with the learned potential PET-MAD, which also gave the vibrations, and relaxed with its cell in r²SCAN (our DFT code). The gap with vibrations is from one snapshot, so its difference from the gap at rest is noisy. A gap is at Γ. It passes over one filled level for every 20 anions, and up to as many empty ones that are spread over fewer than ten atoms. The optical permittivity is from r²SCAN in VASP.", "check_against_measurements": {"summary": "Barriers for holes were compared with 18 photoemission values from three groups, mostly of simple oxides on GaN. A change of insulator within one group's values was 0.63 eV off, against 1.03 eV for predicting no change, but among the metal oxides alone it was hardly better than predicting no change. Barriers for electrons failed the same check (1.6 eV off, no better than no change), and oxynitrides, the interface's own dipole and the other properties are unchecked.", "properties": {"barrier for holes": {"bar": "missed, with an error in a change of 0.63 eV, where 0.5 was allowed and predicting no change gives 1.03", "least_change_taken_as_resolved": "0.65 eV"}}, "failed": {"barrier for electrons": "an error in a change of 1.63 eV, against a bar of 0.50 and 1.60 for predicting no change"}}, "known_limit": "Against 12 measured cases on GaN and SiC, ten of this method's conduction edges were within about 0.8 eV, as often high as low. MgO's was about 3 eV too low, and that of an oxide of Al and Ti 1.5 eV too high. So a change in the barrier for electrons between insulators was no better than predicting none.", "caveats": ["By our own rule, a cell is partly crystallised if its cations' strongest Bragg peak is over half a perfect crystal's. Glassy ones have 0.15 to 0.4 of it, and some lie between.", "The hybrid's gaps of these glasses can miss those of real films by about 2 eV either way. Silica's is 9.9 eV against a measured 8.9 (Afanas'ev and Stesmans, 2000), and MgO's barriers on GaN are 2.3 eV for holes and 0.1 for electrons, against a measured 1.2 and 2.8 (Supardan and colleagues, 2019)."], "quench_ps": 13.8, "partly_crystallised": false, "density_g_cm3": 2.469, "optical_permittivity_zz": 2.16, "gap_ev": {"r2scan": 4.753, "hse06": 5.957, "dielectric_dependent_pbe0": 9.026, "dielectric_dependent_pbe0_with_vibrations": 8.346}, "cations": {"Ge": {"anions_around": 4.0, "median_bond_angstrom": 1.747}, "Si": {"anions_around": 4.031, "median_bond_angstrom": 1.624}}, "largest_force_left_ev_angstrom": 0.063, "structure_from_learned_potential": {"lattice_angstrom": [[12.187, 0.0, 0.0], [0.0, 12.187, 0.0], [0.0, 0.0, 12.187]], "sites_fractional": [["Ge", 0.7147, 0.6651, 0.4959], ["O", 0.3931, 0.1599, 0.1189], ["Si", 0.8373, 0.3357, 0.1596], ["O", 0.4509, 0.1847, 0.5187], ["O", 0.2904, 0.0822, 0.621], ["O", 0.7999, 0.7988, 0.8492], ["O", 0.7721, 0.6376, 0.9758], ["Si", 0.4516, 0.2418, 0.3976], ["O", 0.093, 0.3315, 0.9671], ["Ge", 0.0748, 0.4457, 0.3892], ["O", 0.3447, 0.2673, 0.6989], ["O", 0.2518, 0.6532, 0.6123], ["O", 0.3609, 0.0241, 0.2612], ["O", 0.1453, 0.8132, 0.3882], ["Si", 0.3808, 0.9287, 0.3452], ["O", 0.4903, 0.1288, 0.9433], ["O", 0.8838, 0.3312, 0.033], ["O", 0.0798, 0.8851, 0.1913], ["O", 0.533, 0.9398, 0.8491], ["O", 0.7994, 0.1689, 0.6696], ["O", 0.7515, 0.1265, 0.3122], ["O", 0.9626, 0.7639, 0.9857], ["O", 0.6875, 0.67, 0.637], ["O", 0.3906, 0.5622, 0.4717], ["O", 0.4856, 0.3853, 0.813], ["Ge", 0.0158, 0.7785, 0.4458], ["Si", 0.2268, 0.3975, 0.2009], ["O", 0.9299, 0.6367, 0.8153], ["Ge", 0.8513, 0.2188, 0.3567], ["Si", 0.5887, 0.6107, 0.7036], ["Si", 0.2236, 0.0158, 0.5303], ["O", 0.3154, 0.4576, 0.2821], ["Si", 0.1713, 0.9528, 0.1192], ["O", 0.14, 0.1036, 0.4741], ["O", 0.5999, 0.2678, 0.6611], ["O", 0.2778, 0.3896, 0.8673], ["Si", 0.8216, 0.4609, 0.3609], ["Si", 0.081, 0.9641, 0.715], ["O", 0.3454, 0.4745, 0.673], ["O", 0.7143, 0.2849, 0.1708], ["O", 0.5852, 0.7689, 0.979], ["Si", 0.0195, 0.1586, 0.7438], ["Si", 0.6981, 0.2194, 0.7398], ["O", 0.9367, 0.1641, 0.4563], ["Si", 0.5951, 0.3778, 0.7394], ["O", 0.1497, 0.5365, 0.4699], ["O", 0.1087, 0.4403, 0.2521], ["O", 0.8274, 0.4545, 0.2254], ["Si", 0.3058, 0.764, 0.1783], ["O", 0.0587, 0.8639, 0.7959], ["Ge", 0.8125, 0.8933, 0.4461], ["O", 0.0957, 0.3152, 0.4451], ["O", 0.9541, 0.9112, 0.445], ["O", 0.3089, 0.9507, 0.4559], ["Ge", 0.0244, 0.5316, 0.8082], ["Si", 0.1875, 0.4267, 0.9577], ["Si", 0.6022, 0.8236, 0.3405], ["Si", 0.5758, 0.8989, 0.9693], ["Si", 0.6381, 0.6485, 0.9622], ["Si", 0.8202, 0.038, 0.6552], ["O", 0.2309, 0.2678, 0.1889], ["O", 0.9051, 0.9786, 0.9177], ["Si", 0.4918, 0.089, 0.0717], ["Si", 0.3602, 0.3801, 0.7647], ["Si", 0.7897, 0.9282, 0.8749], ["O", 0.766, 0.9688, 0.7509], ["O", 0.9591, 0.2118, 0.8477], ["O", 0.0809, 0.5271, 0.6776], ["O", 0.5118, 0.915, 0.3717], ["O", 0.7372, 0.5486, 0.4162], ["O", 0.4711, 0.0952, 0.7199], ["O", 0.1275, 0.537, 0.9078], ["O", 0.6037, 0.1108, 0.1408], ["O", 0.508, 0.5484, 0.2873], ["O", 0.6554, 0.1258, 0.8203], ["O", 0.2751, 0.8691, 0.1023], ["O", 0.9198, 0.2608, 0.2361], ["O", 0.788, 0.339, 0.407], ["O", 0.6061, 0.4844, 0.6655], ["Si", 0.3943, 0.1617, 0.6359], ["O", 0.0435, 0.2277, 0.6347], ["O", 0.1198, 0.0767, 0.777], ["Si", 0.1006, 0.7764, 0.2656], ["Si", 0.3005, 0.1478, 0.2171], ["O", 0.1172, 0.9616, 0.9964], ["O", 0.5872, 0.5795, 0.0648], ["O", 0.9415, 0.4917, 0.4091], ["O", 0.4608, 0.3736, 0.4161], ["O", 0.8289, 0.7541, 0.4904], ["O", 0.6038, 0.7345, 0.4401], ["O", 0.6049, 0.6147, 0.8364], ["O", 0.7741, 0.9936, 0.5412], ["O", 0.5886, 0.7579, 0.2252], ["O", 0.2367, 0.4509, 0.0773], ["O", 0.3923, 0.6802, 0.1244], ["O", 0.0404, 0.7041, 0.5648], ["O", 0.1898, 0.7001, 0.2032], ["Si", 0.9667, 0.3233, 0.9277], ["Si", 0.6535, 0.1844, 0.2374], ["O", 0.4986, 0.9534, 0.0618], ["O", 0.7219, 0.8875, 0.3379], ["O", 0.942, 0.4186, 0.8386], ["O", 0.1434, 0.9333, 0.6045], ["Si", 0.5331, 0.0725, 0.832], ["O", 0.9872, 0.7183, 0.312], ["Si", 0.4163, 0.4863, 0.3636], ["Si", 0.3662, 0.5843, 0.6008], ["Si", 0.1305, 0.6063, 0.5817], ["Ge", 0.0157, 0.888, 0.9347], ["O", 0.3413, 0.2057, 0.3374], ["O", 0.4684, 0.6488, 0.6603], ["O", 0.5595, 0.2137, 0.3248], ["O", 0.1939, 0.0726, 0.166], ["O", 0.701, 0.9486, 0.9702], ["Ge", 0.5194, 0.6397, 0.1779], ["O", 0.3525, 0.808, 0.2945], ["O", 0.7085, 0.3379, 0.8051], ["Si", 0.8676, 0.7034, 0.9102], ["Si", 0.057, 0.2035, 0.5008], ["O", 0.9572, 0.0374, 0.6831]]}, "structure_after_r2scan": {"lattice_angstrom": [[12.431, 0.131, 0.063], [0.131, 12.689, -0.362], [0.063, -0.362, 11.778]], "sites_fractional": [["Ge", 0.7099, 0.6647, 0.5025], ["O", 0.3874, 0.156, 0.1119], ["Si", 0.8333, 0.3369, 0.1582], ["O", 0.4568, 0.1935, 0.5134], ["O", 0.2816, 0.1096, 0.6052], ["O", 0.8155, 0.8067, 0.8404], ["O", 0.7739, 0.6673, 0.9828], ["Si", 0.4536, 0.2497, 0.3931], ["O", 0.0904, 0.3338, 0.9543], ["Ge", 0.0691, 0.4337, 0.3948], ["O", 0.3622, 0.2621, 0.7125], ["O", 0.2513, 0.6353, 0.6279], ["O", 0.3853, 0.0351, 0.2634], ["O", 0.1576, 0.8031, 0.4026], ["Si", 0.3907, 0.9388, 0.3418], ["O", 0.4752, 0.1194, 0.9252], ["O", 0.8832, 0.3398, 0.0309], ["O", 0.0943, 0.8863, 0.2106], ["O", 0.5389, 0.9359, 0.8314], ["O", 0.7952, 0.1655, 0.671], ["O", 0.7454, 0.1357, 0.297], ["O", 0.9645, 0.7821, 0.9902], ["O", 0.6777, 0.6612, 0.6451], ["O", 0.3866, 0.5598, 0.4713], ["O", 0.4863, 0.3962, 0.8177], ["Ge", 0.031, 0.7671, 0.4556], ["Si", 0.223, 0.3837, 0.2025], ["O", 0.9334, 0.6374, 0.8269], ["Ge", 0.8437, 0.2206, 0.3511], ["Si", 0.5887, 0.5965, 0.7102], ["Si", 0.2197, 0.0276, 0.5229], ["O", 0.3098, 0.4448, 0.2844], ["Si", 0.1737, 0.9523, 0.1302], ["O", 0.1286, 0.0987, 0.462], ["O", 0.5976, 0.2663, 0.6606], ["O", 0.2751, 0.3978, 0.8622], ["Si", 0.8205, 0.4566, 0.3712], ["Si", 0.0831, 0.9772, 0.7178], ["O", 0.3492, 0.4573, 0.6623], ["O", 0.7126, 0.2893, 0.1628], ["O", 0.5848, 0.7778, 0.9729], ["Si", 0.0152, 0.1628, 0.741], ["Si", 0.6896, 0.214, 0.7401], ["O", 0.9305, 0.1646, 0.4458], ["Si", 0.5969, 0.3747, 0.7456], ["O", 0.1489, 0.5206, 0.4746], ["O", 0.1052, 0.4274, 0.2533], ["O", 0.8244, 0.4507, 0.2315], ["Si", 0.3112, 0.7724, 0.1657], ["O", 0.0619, 0.8825, 0.7972], ["Ge", 0.8168, 0.8751, 0.4546], ["O", 0.0883, 0.3066, 0.4416], ["O", 0.9565, 0.8873, 0.4646], ["O", 0.3067, 0.9607, 0.4483], ["Ge", 0.021, 0.531, 0.8187], ["Si", 0.1825, 0.4246, 0.9569], ["Si", 0.6023, 0.8203, 0.3513], ["Si", 0.5772, 0.9018, 0.9573], ["Si", 0.643, 0.6623, 0.9673], ["Si", 0.8241, 0.0405, 0.6535], ["O", 0.2279, 0.2584, 0.1882], ["O", 0.9009, 0.9849, 0.9269], ["Si", 0.4876, 0.0911, 0.0582], ["Si", 0.3659, 0.3802, 0.7654], ["Si", 0.7943, 0.9308, 0.873], ["O", 0.7755, 0.9714, 0.748], ["O", 0.9491, 0.2202, 0.844], ["O", 0.0803, 0.523, 0.6853], ["O", 0.5141, 0.9129, 0.3824], ["O", 0.7363, 0.5463, 0.4244], ["O", 0.4665, 0.0786, 0.6952], ["O", 0.1198, 0.5334, 0.9231], ["O", 0.601, 0.1255, 0.1157], ["O", 0.492, 0.5468, 0.2766], ["O", 0.6435, 0.1185, 0.8061], ["O", 0.2729, 0.8698, 0.0902], ["O", 0.9127, 0.2609, 0.2302], ["O", 0.787, 0.3402, 0.4126], ["O", 0.618, 0.474, 0.6724], ["Si", 0.3962, 0.1633, 0.6278], ["O", 0.0381, 0.2253, 0.6305], ["O", 0.1148, 0.0895, 0.7823], ["Si", 0.1154, 0.776, 0.2715], ["Si", 0.3046, 0.1474, 0.2199], ["O", 0.1067, 0.9713, 0.0145], ["O", 0.5968, 0.593, 0.0673], ["O", 0.9391, 0.4834, 0.42], ["O", 0.4629, 0.3776, 0.4104], ["O", 0.8213, 0.7469, 0.5053], ["O", 0.6023, 0.7352, 0.4495], ["O", 0.6105, 0.6097, 0.8446], ["O", 0.7841, 0.9932, 0.5336], ["O", 0.5818, 0.7542, 0.2323], ["O", 0.2345, 0.4361, 0.0797], ["O", 0.3984, 0.6876, 0.1115], ["O", 0.0483, 0.6931, 0.5729], ["O", 0.2031, 0.7073, 0.1955], ["Si", 0.9639, 0.3307, 0.9226], ["Si", 0.6513, 0.1925, 0.2214], ["O", 0.4991, 0.9611, 0.0518], ["O", 0.7236, 0.8712, 0.3456], ["O", 0.939, 0.4237, 0.8376], ["O", 0.1516, 0.9491, 0.6053], ["Si", 0.5272, 0.0621, 0.812], ["O", 0.0054, 0.7158, 0.3116], ["Si", 0.4116, 0.4824, 0.3585], ["Si", 0.3652, 0.5701, 0.607], ["Si", 0.1328, 0.5946, 0.5905], ["Ge", 0.0124, 0.9007, 0.9411], ["O", 0.3415, 0.2137, 0.3397], ["O", 0.4664, 0.6256, 0.6731], ["O", 0.5566, 0.2202, 0.312], ["O", 0.2035, 0.0641, 0.1889], ["O", 0.6989, 0.9482, 0.9647], ["Ge", 0.5141, 0.6425, 0.1793], ["O", 0.3569, 0.825, 0.2826], ["O", 0.6999, 0.3263, 0.8175], ["Si", 0.8717, 0.7189, 0.9147], ["Si", 0.049, 0.1996, 0.4912], ["O", 0.9588, 0.0442, 0.682]]}, "run_times": ["r²SCAN and HSE06 on the channel's crystal in our DFT code (4 atoms): 11 s on 16 vCPUs (Intel Xeon).", "melt, quench and vibrations of the glass with PET-MAD, 6 runs (120 atoms): 2,476 to 2,564 s each on 4 vCPUs (AMD EPYC).", "r²SCAN relaxation of the glass in our DFT code, 5 runs (120 atoms): 98 to 581 s each on 16 vCPUs (AMD EPYC, Intel Xeon).", "levels of the glass in our DFT code, once with HSE06 and twice with dielectric-dependent PBE0, 5 runs (120 atoms): 268 to 457 s each on 16 vCPUs (AMD EPYC, Intel Xeon).", "r²SCAN relaxation of the glass in our DFT code, with no result: 325 s on 16 vCPUs (AMD EPYC).", "melt and quench of the insulator on the channel with PET-MAD, 10 runs (297 atoms): 1,249 to 1,980 s each on 16 vCPUs (AMD EPYC).", "r²SCAN relaxation of the stack in our DFT code, 10 runs (387 atoms): 276 to 650 s each on 16 vCPUs (AMD EPYC, Intel Xeon)."]}